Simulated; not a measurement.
{"formula": "CaGaO(BO3)", "space_group": "Ccc2", "property": "point defect", "of": {"defect": "Cr on Ga's site"}, "method": {"name": "r²SCAN supercell at one k-point, searched from several starting structures in PBEsol, corrected for its size, and set against HSE06's band edges", "program": "VASP 6.6.1, with our DFT code for the band edges and the permittivity, and pydefect 0.10.1 for the correction", "known_error": "Twenty-nine levels of Ti to Cu, nearly all in tetrahedral semiconductors, were 0.2 eV from measured ones on average, but both in gaps of over 3.5 eV were 0.8 too high; formation energies were 0.5 eV off for Schottky and Frenkel pairs, nearly all in halides, and a like calculation of neutral oxygen vacancies was 0.8 eV off."}, "notes": ["Charges from +3 to −3 were calculated, in a supercell of 84 atoms whose images lie 10.2 Å apart. There, at one mean-value k-point, away from Γ, VASP relaxed 44 defect structures with PBEsol, and then, with r²SCAN, the best at each charge that the defect held. A relaxation stops, often at its first step in the second functional, once it is predicted to gain under 4 meV more in the first or 8 meV in the second, and that gain is counted. One that runs out of steps may have up to 50 meV left. The size correction (after Kumagai and Oba) uses a static permittivity of 5.7 to 8.0 by axis.", "Only the nearest neighbours are listed, so longer bonds may be left out.", "The remaining notes are on the crystal's structure and ground state.", "The gap in r²SCAN is typically 20 to 30% too narrow, by our tests."], "caution": "Some of these results are doubtful; see the notes after them.", "values": {"stable_charges": null, "transition_levels": null, "formation_energy_with_fermi_level_at_valence_band_top_eV": null, "formation_energy_with_fermi_level_in_mid_gap_eV": null}, "structure": {"cell": {"a": 8.302, "b": 15.485, "c": 5.846}, "sites": [["Ca", "8d", 0.1421, 0.0909, 0], ["Ga", "8d", 0.0178, 0.2941, 0.2731], ["B", "8d", 0.24, 0.3917, 0.5401], ["O", "8d", 0.0368, 0.2288, 0.0182], ["O", "8d", 0.129, 0.0569, 0.5735], ["O", "8d", 0.1528, 0.3701, 0.7333], ["O", "8d", 0.1971, 0.3641, 0.3229]], "relaxed_in": "r²SCAN", "starting_structure": "a measured one from the Crystallography Open Database"}, "ground_state": {"method": "r²SCAN", "program": "our DFT code", "energy_above_hull_meV_per_atom": 10, "magnetic_order": "none"}, "notes_on_the_results": {"notes": ["The band edges are HSE06's, by our DFT code, 5.9 eV apart. Aligned by the mean electrostatic potential, HSE06's valence-band top lies 0.81 eV below r²SCAN's, and its conduction-band bottom 0.38 eV above r²SCAN's, whose gap is 4.66 eV with the supercell's settings. Unless it is said below, a deep level stays put while those edges move, so its depth changes by that edge's shift.", "The defect's levels aren't settled, since at a charge of +3 and +1 a run didn't finish or didn't settle.", "The study goes on without counting those runs of the defect, so none of the numbers below is settled. As the Fermi level rises through the gap, the defect's charge goes from +2 to +1, then 0, then −1, then −2. (+2/+1) lies 0.83 eV above the valence-band top and 5.02 eV below the conduction-band bottom. (+1/0) lies 3.33 eV above the valence-band top and 2.53 eV below the conduction-band bottom. (0/−1) lies 5.29 eV above the valence-band top and 0.57 eV below the conduction-band bottom. (−1/−2) lies 5.46 eV above the valence-band top and 0.39 eV below the conduction-band bottom.", "At a charge of +2, with one unpaired electron and 90% of the atoms' spin on one Cr, it has 4 O at 1.68 to 1.75 Å, where Ga had 4 O at 1.81 to 1.86 Å. At a charge of +1, with two unpaired electrons and 94% of the atoms' spin on one Cr, it has 4 O at 1.74 to 1.81 Å, where Ga had 4 O at 1.81 to 1.86 Å. At a charge of 0, with three unpaired electrons and 95% of the atoms' spin on one Cr, it has 4 O at 1.84 to 1.91 Å, where Ga had 4 O at 1.81 to 1.86 Å. At a charge of −1, with four unpaired electrons and 95% of the atoms' spin on one Cr, it has 4 O at 1.91 to 2.20 Å, where Ga had 4 O at 1.81 to 1.86 Å, and lies 0.3 Å off the site. At a charge of −2, with three unpaired electrons and 94% of the atoms' spin on one Cr, it has 4 O at 1.82 to 2.03 Å, where Ga had 4 O at 1.81 to 1.86 Å, and lies 0.3 Å off the site, and one O atom has moved 1.8 Å off its site.", "Formation energy, not settled: 1.26 eV with the Fermi level in mid-gap (−2.50 eV at the valence-band top and 0.69 eV at the conduction-band bottom), under the conditions of growth that favour the defect most, with chemical potentials, counted from the elements at 0 K, of −4.12 eV for Cr and −3.25 eV for Ga, in equilibrium with solid Ga₂O₃ from the Materials Project and solid Cr₂O₃ from the Materials Project. Where the energy is below zero, the defect would form until it had moved the Fermi level. These energies put the crystal 10 meV per atom above its competing phases of other formulas, which is within the functional's error, so it is taken as level with them, which narrows the chemical potentials' range or fixes them.", "At a charge of 0 the defect can capture a hole from the valence-band top, which frees 3.33 eV. Its luminescence isn't settled, since its levels aren't, so these numbers are only for information. The atoms then move, by 2.6 amu^½ Å in mass-weighted distance, and give 1.42 eV to phonons, so the emission peaks at 1.91 eV. Of that relaxation, 0.38 eV is the correction for the cell's size, mostly for the ions' polarisation beyond it. The motion and its forces are only those within the cell. By the forces that set off that motion, the phonons' mean energy is 83 meV, and so the Huang–Rhys factor is 17. That makes the band 0.81 eV wide at half its height in the cold, and 0.84 eV at 300 K. The two states' parabolas cross 0.65 eV up, which is the classical barrier to capture without light. Any error in HSE06's gap passes into these energies.", "At a charge of +3, +1 and −1 at least one starting structure didn't settle, or rearranged the whole cell, and is left out. Where Cr has a partly filled d or f shell, its levels are less sure, since r²SCAN misplaces such a shell."]}, "run_times": {"this_property": ["Our DFT code, r²SCAN single point (28 atoms, 24 k-points): 9 s on 4 vCPUs (Intel Xeon 6975P-C).", "Our DFT code, HSE06 single point with band energies (28 atoms, 24 k-points, bands at 1 k-point): 1.7 min on 16 vCPUs (AMD EPYC).", "Our DFT code, r²SCAN single point with band energies (28 atoms, 48 k-points, bands at 4 k-points): 30 s on 4 vCPUs (AMD EPYC).", "Our DFT code, r²SCAN DFPT Γ-point phonons, permittivity and Born charges with their ground state (28 atoms, 24 k-points, further k-points of its own for the field's response): 82 s on 16 vCPUs (AMD EPYC).", "pydefect, finite-size charge corrections, 44 runs: 2 to 6 s each on 4 vCPUs, summing to 1.8 min.", "Its runs, timed or not, include those on the perfect crystal, and any on an element, but not those behind its hull of competing phases."]}}